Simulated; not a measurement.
{"formula": "HgBeSe2", "space_group": "I-42d", "property": "point defect", "of": {"defect": "Hg vacancy"}, "method": {"name": "r²SCAN supercell at one k-point, searched from several starting structures in PBEsol, corrected for its size, and set against HSE06's band edges", "program": "VASP 6.6.1, with our DFT code for the band edges and the permittivity, and pydefect 0.10.1 for the correction", "known_error": "This sort of defect wasn't checked systematically, but donors' levels deeper than 0.1 eV were 0.4 eV from measured ones on average, and anion vacancies' 0.6 eV, and localised holes were up to 0.8 eV too deep; formation energies were 0.5 eV off for Schottky and Frenkel pairs, nearly all in halides, and a like calculation of neutral oxygen vacancies was 0.8 eV off."}, "notes": ["Charges from +4 to −2 were calculated, in a supercell of 48 atoms whose images lie 10.6 Å apart. There, at one mean-value k-point, away from Γ, VASP relaxed 25 defect structures with PBEsol, and then, with r²SCAN, the best at each charge that the defect held. A relaxation stops, often at its first step in the second functional, once it is predicted to gain under 4 meV more in the first or 8 meV in the second, and that gain is counted. One that runs out of steps may have up to 50 meV left. The size correction (after Kumagai and Oba) uses a static permittivity of 14.3 to 17.9 by axis.", "At a charge of 0 or above, the vacancy's holes can bond the anions around it in many ways. So further starting structures brought those anions together, or moved one towards the empty site. The most promising new structures, if any, were also relaxed in r²SCAN, and count where it finds them clearly lower. A still lower one isn't ruled out.", "The remaining notes are on the crystal's structure and ground state.", "The gap in r²SCAN is typically 20 to 30% too narrow, by our tests."], "caution": "Some of these results are doubtful; see the notes after them.", "values": {"host_band_gap_eV": 1.86, "stable_charges": [2, 0, -1, -2], "transition_levels": [{"charges": "+2/0", "above_valence_band_eV": 0.37, "below_conduction_band_eV": 1.49}, {"charges": "0/-1", "above_valence_band_eV": 0.41, "below_conduction_band_eV": 1.45}, {"charges": "-1/-2", "above_valence_band_eV": 0.59, "below_conduction_band_eV": 1.27, "kind": "hole localised at the defect"}], "formation_energy_with_fermi_level_at_valence_band_top_eV": {"+2": 0.97, "+1": 2.08, "0": 1.71, "-1": 2.12, "-2": 2.71}, "formation_energy_with_fermi_level_in_mid_gap_eV": 0.85, "growth_for_these_energies": {"favours_the_defect": "most", "chemical_potentials_from_elements_at_0_K_eV": {"Hg": -0.52}, "in_equilibrium_with": ["the phases into which the crystal would decompose, in its place", "elemental Se", "solid HgSe from the Materials Project"]}, "opposite_growth": {"chemical_potentials_from_elements_at_0_K_eV": {"Hg": 0.0}, "in_equilibrium_with": ["the phases into which the crystal would decompose, in its place", "elemental Hg"], "adds_to_formation_energy_eV": 0.52}, "unpaired_electrons": {"+2": 0, "0": 0, "-1": 1, "-2": 0}, "capture_of_a_carrier": {"charge_before": -1, "captures": "electron", "zero_phonon_line_eV": 1.27, "relaxation_energy_eV": 0.46, "mean_phonon_energy_meV": 33, "huang_rhys_factor": null, "classical_barrier_to_nonradiative_capture_eV": 0.35, "emission_peak_if_radiative_eV": 0.8, "emission_width_at_300_K_eV": 0.39}}, "structure": {"cell": {"a": 5.743, "c": 10.849}, "sites": [["Hg", "4a", 0, 0, 0], ["Be", "4b", 0, 0, 0.5], ["Se", "8d", 0.3128, 0.25, 0.125]], "relaxed_in": "r²SCAN", "starting_structure": "a calculated one from the Alexandria database"}, "ground_state": {"method": "r²SCAN", "program": "our DFT code", "energy_above_hull_meV_per_atom": 30, "magnetic_order": "none"}, "notes_on_the_results": {"notes": ["Aligned by the mean electrostatic potential, HSE06's valence-band top lies 0.29 eV below r²SCAN's, and its conduction-band bottom 0.18 eV above r²SCAN's, whose gap is 1.38 eV with the supercell's settings. These values leave out spin–orbit coupling, which narrows the ground state's gap by 0.08 eV. Unless it is said below, a deep level stays put while those edges move, so its depth changes by that edge's shift.", "The level (+2/0) takes more than one electron at once (negative U), and there the charge +1 lies 0.74 eV higher. At the level (−1/−2) the hole is localised on a single Se (one with 2 Be and 1 Hg neighbours). Its energy is taken from the orbital that it empties, in the distorted cell with that orbital filled, since r²SCAN would spread it out, and moves with the valence-band top from r²SCAN to HSE06.", "At a charge of −2, its 4 nearest Se (at first 2.67 Å away) move about 0.2 Å inwards. At a charge of 0, one Se atom nearby moves 1.3 Å towards the site, and then has 1 Be at 2.32 Å, 1 Se at 2.43 Å and 1 Hg at 2.68 Å. At a charge of +2, one Se atom nearby moves 3.2 Å, into the empty site, and then has 3 Se at 2.45 to 2.71 Å. At a charge of −1 the defect has the localised hole. 58% of its orbital is on one Se, with 8% on another Se nearby. The first Se's 2 bonds to Be, of 2.21 Å, lengthen by between 0.05 and 0.08 Å, and its bond to Hg, of 2.57 Å, lengthens by 0.13 Å. The Se moves 0.29 Å relative to those neighbours.", "These energies put the crystal 30 meV per atom above its competing phases of other formulas, which is within the functional's error, so it is taken as level with them, which narrows the chemical potentials' range or fixes them.", "At a charge of −1 the defect can capture an electron from the conduction-band bottom, which frees 1.27 eV. The atoms then move, by 5.8 amu^½ Å in mass-weighted distance, and give 0.46 eV to phonons, so the emission peaks at 0.80 eV. Of that relaxation, 0.14 eV is the correction for the cell's size, mostly for the ions' polarisation beyond it. The motion and its forces are only those within the cell. By the forces that set off that motion, the phonons' mean energy is 33 meV, and so the Huang–Rhys factor is 14. That makes the band 0.29 eV wide at half its height in the cold, and 0.39 eV at 300 K. The two states' parabolas cross 0.35 eV up, which is the classical barrier to capture without light. Any error in HSE06's gap passes into these energies. Stiff modes rule the phonons' mean energy, and far softer ones the atoms' motion, so that Huang–Rhys factor can't be trusted. In our tests in GaN, this method's emission peaks were 0.15 to 0.9 eV too low.", "With the Fermi level less than 0.50 eV below the conduction-band bottom its energy is below zero, so it would form until it had pushed the Fermi level back.", "The charge −1 is stable by only 0.09 eV, which is within this method's error, so it may not be stable at all. At a charge of +2 it has in effect become Se on Hg's site beside a vacancy of Se. No barrier to that change was calculated, so a plain vacancy may persist, with other levels. Only the nearest neighbours are listed, so longer bonds may be left out."]}, "run_times": {"this_property": ["Our DFT code, r²SCAN single point (8 atoms, 75 k-points): 6 s on 4 vCPUs (AMD EPYC).", "Our DFT code, HSE06 single point with band energies (8 atoms, 75 k-points, bands at 1 k-point): 32 s on 16 vCPUs (AMD EPYC).", "Our DFT code, r²SCAN single point with band energies (8 atoms, 5×5×5 k-mesh, bands at 4 k-points): 8 s on 4 vCPUs (AMD EPYC).", "Our DFT code, r²SCAN DFPT Γ-point phonons, permittivity and Born charges with their ground state (8 atoms, 147 k-points, further k-points of its own for the field's response): 46 s on 16 vCPUs (AMD EPYC).", "pydefect, finite-size charge corrections, 33 runs: 2 to 5 s each on 4 vCPUs, summing to 73 s.", "Its runs, timed or not, include those on the perfect crystal, and any on an element, but not those behind its hull of competing phases."]}}